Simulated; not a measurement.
{"material": "amorphous Ge₂₅Ga₂₀As₆Se₄₉", "nominal_atomic_percent": {"As": 6.0, "Ga": 20.0, "Ge": 25.0, "Se": 49.0}, "how_its_cells_were_made": "A learned potential (a NEP) cooled 6 melts of about 100 atoms (starting temperature 1200 K) at 0.7 K/ps, under 0.3 GPa, and another, PET-MAD, annealed them. VASP, in r²SCAN+rVV10 without spin, then relaxed each glass's atoms and volume at 0 K. The melts were cooled under a load, which was chosen to bring six trial glasses near their measured densities. So fast a quench leaves more disorder than a real glass has, and the composition may really crystallise or unmix.", "cell": "Number 5 of 6. One cell's values scatter about the glass's.", "atoms_in_the_cell": {"As": 6, "Ga": 20, "Ge": 25, "Se": 49}, "structure": {"method": "A learned potential's quench, last relaxed in r²SCAN+rVV10 by our DFT code.", "cubic_cell_side_angstrom": 13.893, "positions_angstrom": {"As": [[6.02, 0.19, 11.51], [12.77, 1.21, 2.38], [11.46, 8.67, 2.01], [6.79, 12.9, 6.11], [7.49, 11.16, 12.89], [8.77, 11.77, 0.98]], "Ga": [[11.51, 12.97, 13.38], [8.93, 3.87, 7.27], [11.17, 6.38, 10.93], [2.94, 9.71, 12.14], [5.69, 7.95, 9.45], [2.87, 2.93, 3.09], [13.76, 0.64, 10.4], [1.54, 2.7, 7.93], [11.79, 1.27, 7.13], [5.46, 2.75, 7.84], [3.98, 5.75, 7.07], [11.83, 3.17, 9.61], [11.3, 6.47, 0.82], [13.36, 10.03, 2.94], [8.26, 0.97, 6.33], [2.0, 10.03, 5.47], [4.44, 12.11, 6.32], [4.34, 2.58, 0.55], [10.89, 7.27, 7.34], [6.88, 11.79, 8.35]], "Ge": [[8.4, 8.08, 13.25], [7.11, 10.96, 2.51], [8.24, 13.1, 11.57], [6.79, 9.03, 5.62], [5.73, 3.38, 5.49], [10.18, 10.19, 5.18], [5.83, 8.37, 13.4], [10.0, 9.76, 0.34], [6.24, 2.56, 12.11], [0.0, 9.04, 13.35], [7.64, 7.15, 3.98], [0.56, 1.27, 0.64], [12.72, 11.05, 7.31], [0.57, 12.9, 6.94], [11.74, 2.87, 0.64], [7.48, 6.29, 9.96], [3.09, 5.24, 13.02], [7.64, 4.72, 12.04], [0.48, 5.1, 1.93], [5.52, 12.53, 13.44], [2.51, 5.83, 9.61], [3.54, 13.71, 10.19], [2.77, 10.01, 1.96], [7.88, 11.13, 4.84], [10.02, 8.11, 3.93]], "Se": [[4.45, 11.78, 8.76], [4.95, 4.73, 9.06], [12.49, 6.77, 9.01], [9.83, 0.63, 12.58], [7.11, 9.37, 8.0], [0.79, 9.6, 7.44], [9.25, 7.91, 10.9], [11.86, 4.71, 2.36], [13.86, 13.62, 12.68], [11.37, 10.71, 12.5], [3.53, 7.78, 8.29], [1.62, 5.04, 7.31], [5.19, 9.55, 11.15], [8.9, 12.34, 9.45], [12.72, 6.65, 12.79], [3.27, 12.04, 12.82], [3.75, 4.71, 1.59], [4.96, 5.57, 4.96], [5.42, 12.57, 1.98], [1.33, 8.58, 3.65], [2.55, 8.21, 0.12], [0.86, 9.5, 11.08], [0.3, 3.46, 13.69], [11.51, 0.71, 9.5], [3.55, 1.29, 7.9], [4.54, 9.99, 5.14], [8.96, 6.09, 0.58], [8.52, 6.19, 7.63], [3.73, 2.85, 12.1], [4.73, 1.8, 4.08], [2.8, 0.9, 1.51], [6.67, 2.35, 0.59], [11.53, 6.69, 5.13], [0.43, 3.0, 10.09], [12.3, 11.35, 4.77], [8.13, 3.11, 5.02], [0.81, 3.64, 3.86], [10.35, 0.03, 5.77], [5.43, 6.04, 12.46], [10.37, 9.63, 7.49], [2.34, 12.53, 5.19], [7.77, 2.07, 8.54], [0.72, 11.4, 1.5], [11.55, 13.14, 1.86], [11.37, 3.67, 7.25], [0.21, 1.4, 6.33], [1.16, 12.81, 9.35], [6.47, 8.62, 2.36], [10.45, 4.09, 11.24]]}}, "density": {"method": "The volume that VASP's r²SCAN+rVV10 gave after the learned potential's quench.", "known_error": "It was about 4% under the measured density in 32 chalcogenide glasses and films.", "g_per_cm3": 4.66}, "thermal_conductivity": {"method": "Calculated by the harmonic theory of Allen and Feldman, in r²SCAN+rVV10 without spin, by our plane-wave PAW DFT code. That relaxed the cell's atoms again at its volume, to 0.003 eV/Å, and found its force constants by perturbation theory, at 420 eV and Γ. They were interpolated to 4×4×4 wavevectors, with the long-ranged forces of the Born charges. A mode's diffusivity sums its couplings to the others by the heat flux, and we gave that sum's delta function a Gaussian's standard deviation of 0.47 meV, which is four spacings of the lower half of the modes. The modes have Bose–Einstein statistics, and the structure is frozen at every temperature. Anharmonicity, the long free paths of sound waves, any electrons' heat and a film's interfaces are left out.", "known_error": "It usually reads low, and it failed its check on changes. For about 35 chalcogenide glasses and films at room temperature, it gave a median of about 0.75 of the measured value, and 0.6 to 1.15 for eight in ten. Most bulk selenides read about 0.7, as did Ge₂Sb₂Te₅, the best-measured film, while one laboratory's films and two Te-rich glasses mostly read high. It followed the changes among bulk Ge–Ga–Se glasses, but among like tellurides it did worse than assuming none. Other temperatures are unchecked, and many such glasses soften or crystallise below 600 K.", "at_300_k_w_per_m_k": 0.199, "along_x_y_and_z_at_300_k_w_per_m_k": [0.231, 0.177, 0.19], "by_temperature_w_per_m_k": {"100 K": 0.171, "150 K": 0.187, "200 K": 0.194, "250 K": 0.197, "300 K": 0.199, "400 K": 0.201, "500 K": 0.202, "600 K": 0.203}}, "dielectric_response": {"method": "Perturbation theory in r²SCAN+rVV10 by our DFT code, on one shifted k-point, with the ions' part from the harmonic modes at Γ. One soft mode can dominate that part in a cell.", "known_error": "These weren't checked against measurements, and defect levels in a quenched cell's gap can inflate them. In 99 chalcogenide cells the electronic constant was a median 6% above that of a method in VASP, and the static one 9%. In this cell, the program warned that the k-points may be too few for this response.", "electronic_dielectric_constant": 8.97, "static_dielectric_constant": 15.0, "mean_born_charges_e": {"As": -0.92, "Ga": 2.44, "Ge": 1.89, "Se": -1.85}}, "run_times": ["r²SCAN+rVV10 relaxation, perturbation theory with a field and Allen–Feldman sums in our DFT code (100 atoms): 3,308 s on 16 vCPUs (AMD EPYC)."]}